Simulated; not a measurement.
{"formula": "TlGaSe2", "space_group": "C2/c", "property": "Bader charges", "method": {"name": "r²SCAN+rVV10, with Bader's analysis of the density", "program": "our DFT code", "known_error": "In our tests on over 100 crystals, our DFT code's and VASP's mean charges of an element differed by 0.01 e in the median, and by about 0.3 e at most, in perchlorates, where our DFT code's match a calculation with all the electrons."}, "notes": ["A Bader charge is not an oxidation state: in a salt it's usually smaller, and in an alloy it also counts how the atoms share the space.", "Our own script averages the atoms' charges, and gives any maximum of the density on a bond between two like atoms of a non-metal or metalloid to those atoms.", "The values leave out spin–orbit coupling.", "The remaining notes are on the crystal's structure and ground state.", "The gap in r²SCAN+rVV10 is typically 20 to 30% too narrow, by our tests.", "With spin–orbit coupling a gap in r²SCAN+rVV10 is usually too narrow, so it needn't be nearer the real one than the gap without."], "caution": "The crystal's structure or ground state is in some doubt; see the notes after the results.", "values": {"mean_charges_e": {"Tl": 0.61, "Ga": 1.07, "Se": -0.84}, "mean_basin_volumes_Å3": {"Tl": 30.9, "Ga": 14.1, "Se": 32.9}}, "structure": {"cell": {"a": 10.753, "b": 10.746, "c": 15.628, "beta": 100.84}, "sites": [["Tl", "8f", 0.0471, 0.2002, 0.391], ["Tl", "8f", 0.2165, 0.4426, 0.119], ["Ga", "8f", 0.0999, 0.1839, 0.6622], ["Ga", "8f", 0.1475, 0.4311, 0.8405], ["Se", "4e", 0, 0.4337, 0.25], ["Se", "4e", 0, 0.9546, 0.25], ["Se", "8f", 0.0499, 0.306, 0.9361], ["Se", "8f", 0.2045, 0.0632, 0.5667], ["Se", "8f", 0.2391, 0.1936, 0.2469]], "relaxed_in": "r²SCAN+rVV10", "starting_structure": "a measured one from the Crystallography Open Database"}, "ground_state": {"method": "r²SCAN+rVV10", "program": "our DFT code", "energy_above_hull_meV_per_atom": 0, "magnetic_order": "none"}, "notes_on_the_results": {"notes": ["The remaining notes are on the crystal's structure and ground state.", "The ground state's band edges weren't searched for again with spin–orbit coupling, so its gap with that may be too wide."]}, "run_times": {"this_property": ["Our DFT code, r²SCAN+rVV10 single point with Bader charges (32 atoms, 48 k-points): 32 s on 16 vCPUs (AMD EPYC)."]}}